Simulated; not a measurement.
{"formula": "CsPaCl14", "space_group": "P1", "property": "refractive index and optical absorption", "method": {"name": "r²SCAN+rVV10 by independent particles, moved to HSE06's gap, without excitons, local fields, phonons or spin–orbit coupling", "program": "dft", "known_error": "In our tests on 54 crystals with direct gaps over 1.2 eV, it missed the refractive index measured below the gap by 3% on average, while Abbe numbers were about a quarter too high, and absorption near the edge was often only half the measured."}, "notes": ["The onsets share the error of HSE06's gap. In our three tests on gaps that end in an empty f level, HSE06 without spin–orbit coupling lay 0 to 1.1 eV above the measured optical gap.", "Coordinates of k are in the reciprocal axes of the conventional cell.", "The remaining notes are on the crystal's structure and ground state.", "Few compounds of Pa have been made, so a missing competing phase is likelier than usual.", "DFT overbinds the Cl₃⁻ ion. In our test of the free ion, Cl⁻ and Cl₂ bind by 1.07 eV in CCSD(T), but by 1.50 in r²SCAN and 1.29 in HSE06. So a crystal that holds it can seem more stable than it is, by about that difference for each ion. In our tests on three salts of Br₃⁻ and I₃⁻, which are measured from the solid halogens, r²SCAN and HSE06 differed by under 0.1 eV, against 0.6 to 0.7 for those of F₃⁻.", "Where empty 5f levels set the gap, that in r²SCAN+rVV10 can be far narrower than a hybrid functional's, and we haven't tested it against measurement."], "caution": "The crystal's structure or ground state is in some doubt; see the notes after the results.", "values": {"refractive_index_at_long_wavelengths": 2.05, "electronic_permittivity": 4.21, "refractive_index_at_589_nm": 2.22, "refractive_index_at_589_nm_by_polarisation": {"at 30° from c": 1.95, "at 24° from b": 2.17, "at 44° from a": 2.5}, "birefringence_at_long_wavelengths": 0.4, "birefringence_at_589_nm": 0.547, "abbe_number": null, "onset_of_direct_absorption_at_1_per_μm_eV": 2.65, "onset_above_band_gap_eV": 0.0, "onset_of_direct_absorption_at_10_per_μm_eV": 3.09, "direct_absorption_at_589_nm_per_μm": 0, "efficiency_of_an_ideal_solar_cell_0.5_μm_thick_by_direct_absorption_percent": 9.7}, "structure": {"cell": {"a": 6.124, "b": 6.974, "c": 11.246, "alpha": 89.11, "beta": 94.71, "gamma": 86.38}, "sites": [["Cs", "1a", 0, 0, 0], ["Pa", "1a", 0.5919, 0.4499, 0.7343], ["Cl", "1a", 0.3818, 0.4209, 0.5349], ["Cl", "1a", -0.0814, 0.2445, 0.6771], ["Cl", "1a", 0.3552, 0.4046, 0.0765], ["Cl", "1a", 0.127, 0.3948, 0.2029], ["Cl", "1a", 0.1995, 1.057, 0.4222], ["Cl", "1a", 0.2815, 0.6717, 0.7978], ["Cl", "1a", 0.7828, 0.7532, 0.644], ["Cl", "1a", 0.5248, -0.0545, 0.1551], ["Cl", "1a", 0.4774, -0.0974, 0.5281], ["Cl", "1a", 0.6689, 0.6762, 0.2543], ["Cl", "1a", 0.4586, 0.1467, 0.825], ["Cl", "1a", 0.8019, 0.5147, -0.0661], ["Cl", "1a", 0.8177, 0.3988, 0.352], ["Cl", "1a", 0.9722, 0.8648, 0.3473]], "relaxed_in": "r²SCAN+rVV10", "starting_structure": "a calculated one from the Alexandria database"}, "ground_state": {"method": "r²SCAN+rVV10", "program": "dft", "energy_above_hull_meV_per_atom": 89, "magnetic_order": "none"}, "notes_on_the_results": {"notes": ["Every transition is moved up by 0.85 eV, which makes the least direct gap 2.65 eV, as in HSE06. That is also its band gap, to within 0.02 eV.", "The transition across r²SCAN+rVV10's least direct gap, at the zone-boundary point k = (0.5, 0, −0.5), is weak: its Kane energy 2|p|²/m is 0.12 eV, as a mean over polarisations. The first transition at that point whose mean Kane energy is 1 eV or more lies 1.83 eV higher.", "Some polarisation reaches 1 per μm at 2.65 eV, and at 2.74 eV all of them do, a spread of 0.10 eV. The first polarisation lies at 34° from a and the last at 28° from c, 86° apart.", "Up to 10 eV, the mean ε₂, smoothed by 0.1 eV, has 5 peaks, of which the lowest in energy and the most prominent are 1.6 at 3.1 eV, 6.4 at 4.4 eV, 1.9 at 7.0 eV and 1.9 at 9.2 eV.", "The mean index rises by 0.2299 from 656 to 486 nm, for an Abbe number of 5.3, which doesn't count, since the crystal absorbs at or near those wavelengths.", "Sunlight (AM1.5G) offers 4.6 mA/cm² above the band gap of 2.64 eV, of which a film 500 nm thick on a mirror, with no reflection at its front, absorbs 4.5. With only the radiative loss of a perfect absorber with that gap, a film's efficiency would be 9.7%.", "Local fields, which are strong in a molecule or a molecular ion, would lower the index most along its bonds, and can halve the birefringence. If p, d or f levels of Pa form a band edge, spin–orbit coupling mixes them, which can brighten a weak or forbidden transition, though not one that parity forbids, and can shrink the spread between polarisations. r²SCAN+rVV10 misplaces the f levels of Pa, so the transitions from or to them are unreliable.", "The remaining notes are on the crystal's structure and ground state.", "The crystal's relaxation moved far from the starting structure.", "The crystal's strongest bonds, judged by their lengths, formed layers before its relaxation, and now form a three-dimensional network."]}, "run_times": {"this_property": ["HSE06 single point with band energies (16 atoms, 24 k-points, bands at 4 k-points): 2.9 min on 32 vCPUs (Intel Xeon).", "r²SCAN+rVV10 single point with independent-particle optics (16 atoms, 40 k-points, 156 bands, k·p interpolation between the k-points): 23 s on 16 vCPUs (AMD EPYC).", "r²SCAN+rVV10 single point with independent-particle optics (16 atoms, 40 k-points, 1 k-point for the optics, 43 empty bands): 98 s on 16 vCPUs (Intel Xeon).", "Together these used 2.1 vCPU-hours."]}}